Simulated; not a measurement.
{"formula": "ZnSn2F6", "space_group": "P2_1/c", "property": "Bader charges", "method": {"name": "r²SCAN, with Bader's analysis of the density", "program": "our DFT code", "known_error": "In our tests on over 100 crystals, our DFT code's and VASP's mean charges of an element differed by 0.01 e in the median, and by about 0.3 e at most, in perchlorates, where our DFT code's match a calculation with all the electrons."}, "notes": ["A Bader charge is not an oxidation state: in a salt it's usually smaller, and in an alloy it also counts how the atoms share the space.", "Our own script averages the atoms' charges, and gives any maximum of the density on a bond between two like atoms of a non-metal or metalloid to those atoms.", "The values leave out spin–orbit coupling.", "The remaining notes are on the crystal's structure and ground state.", "The gap of a halide in r²SCAN is typically 25 to 35% too narrow, by our tests."], "values": {"mean_charges_e": {"Zn": 1.51, "Sn": 1.59, "F": -0.78}, "mean_basin_volumes_Å3": {"Zn": 8.4, "Sn": 26.3, "F": 15.8}}, "structure": {"cell": {"a": 5.561, "b": 7.785, "c": 9.165, "beta": 124.12}, "sites": [["Zn", "2a", 0, 0, 0], ["Sn", "4e", 0.2749, 0.1281, 0.7435], ["F", "4e", 0.1853, 0.11, 0.2384], ["F", "4e", 0.2889, 0.6965, 0.6062], ["F", "4e", 0.2969, 0.1322, 0.9807]], "relaxed_in": "r²SCAN", "starting_structure": "a calculated one from the Alexandria database"}, "ground_state": {"method": "r²SCAN", "program": "our DFT code", "energy_above_hull_meV_per_atom": 19, "magnetic_order": "none"}, "notes_on_the_results": {"notes": ["The basins leave out 5% of the cell, where the density is under 0.001 electrons per bohr³."]}, "run_times": {"this_property": ["Our DFT code, r²SCAN single point with Bader charges (18 atoms, 120 k-points): 14 s on 16 vCPUs (AMD EPYC)."]}}